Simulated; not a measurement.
{"formula": "InGa2", "space_group": "Imma", "property": "electric field gradients and quadrupole couplings", "method": {"name": "r²SCAN", "program": "dft", "known_error": "In our tests on 74 crystals, 83 quadrupole couplings of various elements lay typically 10% from the measured ones, and within 25% four times in five, though small ones can be far off."}, "notes": ["The gradients are for atoms at rest. Vzz is the tensor's principal value of largest size. A coupling is the size of eQVzz/h, for the isotope's tabulated quadrupole moment Q (Stone, IAEA, INDC(NDS)-0833, 2021).", "Spin–orbit coupling is left out, which can move the gradients at and beside In. In our tests it moved some heavy elements' by next to nothing, and Bi's in Bi₂Se₃ by over half."], "caution": "Some of these results are doubtful; see the notes after them.", "structure": {"cell": {"a": 4.101, "b": 7.87, "c": 7.857}, "sites": [["In", "4e", 0, 0.25, 0.086], ["Ga", "8h", 0, 0.0732, 0.648]], "relaxed_in": "r²SCAN", "starting_structure": "a calculated one from the Alexandria database"}, "values": {"sites": {"In": {"Vzz_1e21_V_per_m2": 2.43, "asymmetry": 0.64, "isotope": "115In", "quadrupole_coupling_size_MHz": 45.4, "highest_NQR_line_MHz": 7.31}, "Ga": {"Vzz_1e21_V_per_m2": 4.47, "asymmetry": 0.75, "Vzz_axis": "at 78° to its shortest bond (to Ga)", "isotope": "69Ga", "quadrupole_coupling_size_MHz": 18.5, "highest_NQR_line_MHz": 10.1}}}, "ground_state": {"method": "r²SCAN", "program": "dft", "energy_above_hull_meV_per_atom": 60, "magnetic_order": "none"}, "notes_on_the_results": {"notes": ["By Löwdin's projections, Ga's p orbital along the axis of Vzz holds 0.62 electrons, and the two across it 0.69 each on average. These counts move charge from anions to cations, so they compare only between sites with like neighbours, and to about 0.03 electron. In our tests an imbalance of under 0.2 electron followed the gradient poorly.", "At In, a coarser mesh of k-points may change the gradient by up to a quarter, or by 0.04 × 10²¹ V/m² where it is small."]}, "run_times": {"this_property": ["r²SCAN single point with electric field gradients (6 atoms, 3,993 k-points): 15 s on 16 vCPUs (AMD EPYC).", "r²SCAN single point with electric field gradients (6 atoms, 1,440 k-points): 24 s on 4 vCPUs (AMD EPYC).", "r²SCAN single point (6 atoms, 768 k-points): 24 s on 4 vCPUs (AMD EPYC).", "Together these used 7.2 vCPU-minutes."]}}